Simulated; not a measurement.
{"formula": "EuCu2Sb2", "space_group": "P4/nmm", "property": "altermagnetism and spin splitting", "method": {"name": "r²SCAN", "program": "dft", "known_error": "Its classing of a given order agreed with a second analysis for all 137 antiferromagnets in our tests, so it is as sure as the calculated order and structure."}, "notes": ["The values leave out spin–orbit coupling.", "The remaining notes are on the crystal's structure and ground state.", "r²SCAN puts Eu's filled 4f levels too high, which narrows the gap of a compound of divalent Eu or closes it, and its volume can be 5% too small.", "r²SCAN can choose the wrong magnetic order in a metal."], "caution": "The crystal's structure or ground state is in some doubt; see the notes after the results.", "values": {"is_altermagnet": false, "largest_spin_moment_within_a_sphere_μB": 6.87}, "measured": ["Measured: ordered moment 7.08 μB (for Eu, give or take 0.15, at 0.4 K, by neutron diffraction, on a powder).", "Measured: ordered moment 7.08 μB (for Eu, 0.4 K, neutron powder diffraction)."], "structure": {"origin_choice": 2, "cell": {"a": 4.531, "c": 10.632}, "sites": [["Eu", "2c", 0.25, 0.25, 0.2375], ["Cu", "2a", 0.75, 0.25, 0], ["Cu", "2c", 0.25, 0.25, 0.6319], ["Sb", "2b", 0.75, 0.25, 0.5], ["Sb", "2c", 0.25, 0.25, 0.8699]], "relaxed_in": "r²SCAN", "starting_structure": "a calculated one from the Materials Project"}, "ground_state": {"method": "r²SCAN", "program": "dft", "energy_above_hull_meV_per_atom": 18, "magnetic_order": "antiferromagnetic", "kind_of_order_is_decided_in_this_method": false}, "notes_on_the_results": {"notes": ["In the calculated order, spins are parallel out to 6.41 Å, and opposed in all of the Eu–Eu pairs at 6.44 Å and in none at 8.77 Å. The real crystal's pattern can be another.", "It isn't an altermagnet, since a translation takes one spin's atoms to the other's, which makes the two spins' bands the same at every k-point. None of the orders that were searched is one.", "The remaining notes are on the crystal's structure and ground state.", "The magnetic order is undecided, since the lowest states are too close to rank with confidence."]}}